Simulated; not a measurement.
{"formula": "Sr2CrO5", "space_group": "C2/m", "property": "Bader charges", "method": {"name": "r²SCAN, with Bader's analysis of the density", "program": "our DFT code", "known_error": "In our tests on over 100 crystals, our DFT code's and VASP's mean charges of an element differed by 0.01 e in the median, and by about 0.3 e at most, in perchlorates, where our DFT code's match a calculation with all the electrons."}, "notes": ["Sites are numbered by element in the order of the structure's list, and are given only where an element's atoms differ by 0.05 e or more.", "A Bader charge is not an oxidation state: in a salt it's usually smaller, and in an alloy it also counts how the atoms share the space.", "Our own script averages the atoms' charges, and gives any maximum of the density on a bond between two like atoms of a non-metal or metalloid to those atoms."], "structure": {"cell": {"a": 13.186, "b": 5.84, "c": 7.247, "beta": 112.35}, "sites": [["Sr", "4i", -0.0025, 0, 0.2423], ["Sr", "4i", 0.3508, 0, 0.8909], ["Cr", "4i", 0.3226, 0, 0.3567], ["O", "4g", 0, 0.2481, 0], ["O", "4i", 0.2018, 0, 0.3695], ["O", "4i", 0.4139, 0, 0.5836], ["O", "8j", 0.1659, 0.2699, 0.7689]], "relaxed_in": "r²SCAN", "starting_structure": "a calculated one from the Open Quantum Materials Database"}, "values": {"mean_charges_e": {"Sr": 1.61, "Cr": 2.18, "O": -1.08}, "charges_of_unlike_sites_e": {"O1": -1.42, "O2": -0.96, "O3": -0.93, "O4": -1.04}, "mean_basin_volumes_Å3": {"Sr": 18.4, "Cr": 7.1, "O": 17.0}}, "ground_state": {"method": "r²SCAN", "program": "our DFT code", "energy_above_hull_meV_per_atom": 61, "magnetic_order": "none"}, "notes_on_the_results": {"notes": ["The remaining notes are on the crystal's structure and ground state.", "At its size, the gap in r²SCAN is typically 20 to 40% too narrow, by our tests, and can be under half the real one."]}, "run_times": {"this_property": ["Our DFT code, r²SCAN single point with Bader charges (16 atoms, 180 k-points): 10 s on 16 vCPUs (AMD EPYC)."]}}